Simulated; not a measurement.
{"formula": "Nb2SnC", "space_group": "P6_3/mmc", "property": "relaxed structure and ground state", "method": {"name": "rev-vdW-DF2", "program": "VASP 6.6.1", "in_general": "The crystal is relaxed with density functional theory in VASP, a plane-wave PAW code, using rev-vdW-DF2, a nonlocal van der Waals functional, with spin. DFT starts from a learned potential's guess (PET-MAD or PET-OMat) where that lies near the starting structure, and from the starting structure too where the guess goes far. A few collinear magnetic orders are tried wherever a moment survives, and the relaxation keeps the starting symmetry unless such an order lowers it. All this is at 0 K, for perfectly ordered crystals, without zero-point energy, spin–orbit coupling or a Hubbard U. VASP gives the energies, forces and stresses, and our own optimiser moves the atoms and the cell, with the stress corrected for the finite cutoff."}, "structure": {"cell": {"a": 3.258, "c": 13.789}, "sites": [["Nb", "4f", "1/3", "2/3", 0.5827], ["Sn", "2c", "1/3", "2/3", 0.25], ["C", "2a", 0, 0, 0]], "relaxed_in": "rev-vdW-DF2", "starting_structure": "a calculated one from the Materials Project", "before_relaxation": {"space_group": "P6_3/mmc", "cell": {"a": 3.283, "c": 13.769}, "sites": [["Nb", "4f", "1/3", "2/3", 0.5833], ["Sn", "2c", "1/3", "2/3", 0.25], ["C", "2a", 0, 0, 0]]}}, "values": {"volume_Å3_per_atom": 15.85, "density_g_per_cm3": 8.29, "formation_energy_eV_per_atom": -0.489, "band_gap_eV": 0.0, "magnetic_order": "none"}, "notes_on_the_results": {"notes": ["Relaxed Nb₂SnC: space group P6_3/mmc, 8 atoms in the primitive cell, 15.85 Å³ per atom, 8.29 g/cm³", "Neighbours: Nb has 3 C at 2.20 Å, 9 Nb (3 at 2.96 and 6 at 3.26 Å) and 3 Sn at 2.98 Å. Sn has 6 Nb at 2.98 Å and 6 Sn at 3.26 Å [anticuboctahedron]. C has 6 Nb at 2.20 Å [CNb₆ octahedron, angles 84 to 96°].", "Formation energy: −0.489 eV per atom, from bcc Nb (space group Im-3m), grey Sn (space group Fd-3m) and graphite (space group P6_3/mmc).", "Magnetism: no moments. No lower state came from starting with parallel spins.", "Band gap (rev-vdW-DF2): none, so it is a metal. The density of states at the Fermi level, averaged over about 0.1 eV, is 0.43 per eV per atom."]}, "run_times": {"this_calculation": ["VASP, rev-vdW-DF2 single point, 4 runs (8 atoms): from 38 s (72 k-points, spin-polarised, light settings) to 81 s (300 k-points, spin-polarised, light settings) on 16 vCPUs (AMD EPYC), summing to 4.2 min.", "The learned potential PET-OMat, finite-difference Hessian to precondition DFT's relaxation, 2 runs (8 atoms): 9 to 13 s each on 4 vCPUs (AMD EPYC).", "VASP, rev-vdW-DF2 relaxation, 2 runs (8 atoms): 2.2 min (243 k-points, 4 steps) and 3.4 min (432 k-points, 3 steps) on 16 vCPUs (AMD EPYC).", "VASP, rev-vdW-DF2 single point with band energies (8 atoms, 432 k-points, bands at 96 k-points): 2.1 min on 16 vCPUs (AMD EPYC).", "Together these used 3.2 vCPU-hours."]}}